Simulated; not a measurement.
{"formula": "CsHg2", "space_group": "Imma", "property": "Bader charges", "method": {"name": "r²SCAN, with Bader's analysis of the density", "program": "our DFT code", "known_error": "In our tests on over 100 crystals, our DFT code's and VASP's mean charges of an element differed by 0.01 e in the median, and by about 0.3 e at most, in perchlorates, where our DFT code's match a calculation with all the electrons."}, "notes": ["A Bader charge is not an oxidation state: in a salt it's usually smaller, and in an alloy it also counts how the atoms share the space.", "Our own script averages the atoms' charges, and gives any maximum of the density on a bond between two like atoms of a non-metal or metalloid to those atoms.", "Electrons between the atoms, as in an electride, count as an atom's unless the density has a maximum there.", "The values leave out spin–orbit coupling."], "values": {"mean_charges_e": {"Cs": 0.71, "Hg": -0.35}, "mean_basin_volumes_Å3": {"Cs": 39.7, "Hg": 37.6}}, "structure": {"cell": {"a": 5.642, "b": 8.744, "c": 9.32}, "sites": [["Cs", "4e", 0, 0.25, 0.0572], ["Hg", "8h", 0, 0.0716, 0.6686]], "relaxed_in": "r²SCAN", "starting_structure": "a calculated one from the Materials Project"}, "ground_state": {"method": "r²SCAN", "program": "our DFT code", "energy_above_hull_meV_per_atom": 0, "magnetic_order": "none"}, "notes_on_the_results": {"notes": ["The remaining notes are on the crystal's structure and ground state.", "An estimate puts this formula's other structure higher. It rests on a stored DFT result in VASP's r²SCAN, shifted by a fit to the scale of our DFT code's r²SCAN. Only the shift depends on a structure that a learned potential relaxed."]}, "run_times": {"this_property": ["Our DFT code, r²SCAN single point with Bader charges (6 atoms, 384 k-points): 26 s on 4 vCPUs (AMD EPYC)."]}}